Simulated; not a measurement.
{"formula": "W2N3", "space_group": "P6_3/mmc", "property": "orbital make-up of the electronic states", "method": {"name": "r²SCAN+rVV10, with Löwdin's projections of the states", "program": "our DFT code", "known_error": "In our tests on 61 crystals, our DFT code and VASP agreed within 0.05 eV on a centre and 1 point on a share nine times in ten, but another choice of orbitals often changes a share by 10 to 60% of itself, and typically moves a centre by 0.1 eV, or by 0.3 for an early metal's d and 0.7 for a metal's p."}, "notes": ["Our DFT code projects the states on free atoms' orbitals, made orthogonal by Löwdin's method, and our own script averages over energy, so counts and shares are approximate.", "A shell's centre is the mean energy of the middle 80% of its filled states, over all its element's atoms, and its marks are the means around their 10% and 90% points. Its count includes its share of the bonds, so a formally empty shell has one too.", "What a shell has below the lowest energy that is counted, as in the 2s bands of N, O and F, is left out, so its count can be short.", "Energies are from the Fermi level, and states are counted down to −12 eV. A shell may have gaps between its marks, so its centre is a mean and needn't be a level. Weight in a distant band can pull a mark far out, and the centre too.", "Densities of states are of both spins, and are converged to about 5%, except beside narrow peaks and in dips. Those at the Fermi level are averaged over about 0.1 eV, so beside a steep edge they take in its tail.", "The rest of the states lies in shells that aren't named, such as most elements' outer s, or in no orbital, as between the atoms. Most metals' empty p shells aren't projected on, so their neighbours' counts and shares take in part of that weight.", "These states are calculated without spin–orbit coupling, which would split W 5d.", "The remaining notes are on the crystal's structure and ground state.", "A real form can lie above another if it is made at high pressure or temperature. DFT can also misrank two forms, as r²SCAN puts rutile above anatase, and hcp Co above bcc."], "structure": {"cell": {"a": 2.889, "c": 15.402}, "sites": [["W", "4f", "1/3", "2/3", 0.6553], ["N", "2c", "1/3", "2/3", 0.25], ["N", "4f", "1/3", "2/3", 0.0833]], "relaxed_in": "r²SCAN+rVV10", "starting_structure": "a calculated one from the Materials Project"}, "values": {"filled_shells": {"W 5d": {"electrons_per_atom": 3.9, "centre_eV": -4.44, "lower_mark_eV": -7.7, "upper_mark_eV": -0.9}, "N 2p": {"electrons_per_atom": 3.9, "centre_eV": -4.57, "lower_mark_eV": -7.8, "upper_mark_eV": -1.4}}, "states_at_the_fermi_level_per_eV_per_atom": 0.37, "mean_states_per_eV_per_atom_in_ranges_from_the_fermi_level": {"−1.5 to 0 eV": 0.39, "−0.3 to 0 eV": 0.37, "0 to 0.3 eV": 0.33, "0 to 1.5 eV": 0.23}, "shares_at_the_fermi_level_percent": {"N 2p": 50, "W 5d": 44, "the rest": 6}, "states_at_the_fermi_level_per_eV_per_atom_of_its_element": {"W 5d": 0.4, "N 2p": 0.31}}, "ground_state": {"method": "r²SCAN+rVV10", "program": "our DFT code", "energy_above_hull_meV_per_atom": 380, "magnetic_order": "none"}, "notes_on_the_results": {"notes": ["Within 1.5 eV of the Fermi level the density of states, per eV and atom and averaged over about 0.1 eV, is highest (0.56) at −0.90 eV. It stays above half of that from −1.23 to +0.62 eV. Within 1.5 eV of the Fermi level it is lowest (0.12) at the lower end of that range.", "The remaining notes are on the crystal's structure and ground state.", "The crystal lies 380 meV per atom above another structure of this formula, one from the Materials Project in space group Cm."]}, "run_times": {"this_property": ["Our DFT code, r²SCAN+rVV10 single point with density of states (10 atoms, 588 k-points, 3,380-point k-mesh for the density of states): 12 s on 16 vCPUs (AMD EPYC)."]}}